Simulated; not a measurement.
{"formula": "YScNiIr", "space_group": "F-43m", "property": "orbital make-up of the electronic states", "method": {"name": "r²SCAN, with Löwdin's projections of the states", "program": "our DFT code", "known_error": "In our tests on 61 crystals, our DFT code and VASP agreed within 0.05 eV on a centre and 1 point on a share nine times in ten, but another choice of orbitals often changes a share by 10 to 60% of itself, and typically moves a centre by 0.1 eV, or by 0.3 for an early metal's d and 0.7 for a metal's p."}, "notes": ["Our DFT code projects the states on free atoms' orbitals, made orthogonal by Löwdin's method, and our own script averages over energy, so counts and shares are approximate.", "A shell's centre is the mean energy of the middle 80% of its filled states, over all its element's atoms, and its marks are the means around their 10% and 90% points. Its count includes its share of the bonds, so a formally empty shell has one too.", "Energies are from the Fermi level, and states are counted down to −12 eV, or −17 for Y 4d and Sc 3d. A shell may have gaps between its marks, so its centre is a mean and needn't be a level. Weight in a distant band can pull a mark far out, and the centre too.", "Densities of states are of both spins, and are converged to about 5%, except beside narrow peaks and in dips. Those at the Fermi level are averaged over about 0.1 eV, so beside a steep edge they take in its tail.", "The rest of the states lies in shells that aren't named, such as most elements' outer s, or in no orbital, as between the atoms. Most metals' empty p shells aren't projected on, so their neighbours' counts and shares take in part of that weight.", "The d shells of Y and Sc are wide enough to take in part of the neighbours' states, so their weight in the filled states and at the Fermi level can be too high.", "These states are calculated without spin–orbit coupling, which would split Ir 5d."], "values": {"filled_shells": {"Y 4d": {"electrons_per_atom": 2.3, "centre_eV": -2.82, "lower_mark_eV": -4.4, "upper_mark_eV": -0.8}, "Sc 3d": {"electrons_per_atom": 1.8, "centre_eV": -2.46, "lower_mark_eV": -4.1, "upper_mark_eV": -0.7}, "Ni 3d": {"electrons_per_atom": 8.9, "centre_eV": -1.76, "lower_mark_eV": -2.7, "upper_mark_eV": -1.0}, "Ir 5d": {"electrons_per_atom": 8.1, "centre_eV": -2.94, "lower_mark_eV": -3.8, "upper_mark_eV": -1.6}}, "states_at_the_fermi_level_per_eV_per_atom": 0.52, "mean_states_per_eV_per_atom_in_ranges_from_the_fermi_level": {"−1.5 to 0 eV": 0.63, "−0.3 to 0 eV": 0.53, "0 to 0.3 eV": 0.6, "0 to 1.5 eV": 0.72}, "shares_at_the_fermi_level_percent": {"Ni 3d": 25, "Y 4d": 19, "Sc 3d": 18, "Ir 5d": 14, "the rest": 24}, "states_at_the_fermi_level_per_eV_per_atom_of_its_element": {"Y 4d": 0.39, "Sc 3d": 0.38, "Ni 3d": 0.53, "Ir 5d": 0.28}}, "structure": {"cell": {"a": 6.591}, "sites": [["Y", "4a", 0, 0, 0], ["Sc", "4b", 0.5, 0.5, 0.5], ["Ni", "4c", 0.25, 0.25, 0.25], ["Ir", "4d", 0.75, 0.75, 0.75]], "relaxed_in": "r²SCAN", "starting_structure": "a calculated one from the Alexandria database"}, "ground_state": {"method": "r²SCAN", "program": "our DFT code", "energy_above_hull_meV_per_atom": 72, "magnetic_order": "none"}, "notes_on_the_results": {"notes": ["Within 1.5 eV of the Fermi level the density of states, per eV and atom and averaged over about 0.1 eV, is highest (2.11) at the lower end of that range. Within 1.5 eV of the Fermi level it is lowest (0.34) at −0.50 eV."]}, "run_times": {"this_property": ["Our DFT code, r²SCAN single point with density of states (4 atoms, 9×9×9 k-mesh, 17×17×17 k-mesh for the density of states): 19 s on 4 vCPUs (AMD EPYC)."]}}